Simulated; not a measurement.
{"formula": "C18H12BrNO3", "space_group": "P1", "property": "orbital make-up of the electronic states", "method": {"name": "r²SCAN+rVV10, with Löwdin's projections of the states", "program": "our DFT code", "known_error": "In our tests on 61 crystals, our DFT code and VASP agreed within 0.05 eV on a centre and 1 point on a share nine times in ten, but another choice of orbitals often changes a share by 10 to 60% of itself, and typically moves a centre by 0.1 eV, or by 0.3 for an early metal's d and 0.7 for a metal's p."}, "notes": ["Our DFT code projects the states on free atoms' orbitals, made orthogonal by Löwdin's method, and our own script averages over energy, so counts and shares are approximate.", "A shell's centre is the mean energy of the middle 80% of its filled states, over all its element's atoms, and its marks are the means around their 10% and 90% points. Its count includes its share of the bonds, so a formally empty shell has one too.", "What a shell has below the lowest energy that is counted, as in the 2s bands of N, O and F, is left out, so its count can be short.", "Energies are from the valence-band top, and states are counted down to −12 eV. A shell may have gaps between its marks, so its centre is a mean and needn't be a level. Weight in a distant band can pull a mark far out, and the centre too.", "The shares of the highest filled and the lowest empty state are means over any states that are degenerate with them. Those within 0.3 eV can differ, since a flatter band nearby can outweigh that state.", "The rest of the states lies in shells that aren't named, such as most elements' outer s, or in no orbital, as between the atoms.", "These states are calculated without spin–orbit coupling, which would split Br 4p.", "The remaining notes are on the crystal's structure and ground state.", "In a crystal of molecules, the gap in r²SCAN+rVV10 was typically 35 to 45% narrower than by G₀W₀ in our tests."], "caution": "The crystal's structure or ground state is in some doubt; see the notes after the results.", "values": {"filled_shells": {"C 2p": {"electrons_per_atom": 2.8, "centre_eV": -4.87, "lower_mark_eV": -9.6, "upper_mark_eV": -1.0}, "H 1s": {"electrons_per_atom": 0.7, "centre_eV": -5.82, "lower_mark_eV": -9.8, "upper_mark_eV": -3.0}, "O 2p": {"electrons_per_atom": 4.3, "centre_eV": -4.75, "lower_mark_eV": -9.3, "upper_mark_eV": -2.0}, "N 2p": {"electrons_per_atom": 1.9, "centre_eV": -8.45, "lower_mark_eV": -9.4, "upper_mark_eV": -6.1}, "Br 4p": {"electrons_per_atom": 5.0, "centre_eV": -2.81, "lower_mark_eV": -6.0, "upper_mark_eV": -1.4}}, "shares_within_0.3_eV_of_the_valence_band_top_percent": {"C 2p": 88, "O 2p": 8, "Br 4p": 2, "H 1s": 1, "the rest": 1}, "shares_within_0.3_eV_of_the_conduction_band_bottom_percent": {"O 2p": 52, "N 2p": 38, "C 2p": 5, "H 1s": 2, "the rest": 3}, "shares_of_the_highest_filled_state_percent": {"C 2p": 89, "O 2p": 8, "H 1s": 1, "Br 4p": 1, "the rest": 2}, "shares_of_the_lowest_empty_state_percent": {"O 2p": 51, "N 2p": 37, "C 2p": 7, "H 1s": 2, "the rest": 3}}, "structure": {"cell": {"a": 9.63, "b": 9.769, "c": 10.229, "alpha": 110.2, "beta": 98.4, "gamma": 116.11}, "sites": [["C", "1a", 0, 0, 0], ["C", "1a", 0.005, 0.7435, 0.8725], ["C", "1a", 0.081, 0.9234, 0.9394], ["C", "1a", 0.2443, 0.7546, 0.6206], ["C", "1a", 0.2686, 0.7049, 0.4833], ["C", "1a", 0.2745, 0.0841, 0.4517], ["C", "1a", 0.2799, 0.1783, 0.3748], ["C", "1a", 0.3577, 0.4262, 0.9324], ["C", "1a", 0.3388, 0.1667, 0.6066], ["C", "1a", 0.3467, 0.3542, 0.4532], ["C", "1a", 0.3733, 0.8915, 0.7478], ["C", "1a", 0.4104, 0.4367, 0.6082], ["C", "1a", 0.409, 0.3438, 0.6859], ["C", "1a", 0.4213, 0.792, 0.4745], ["C", "1a", 0.484, 0.4298, 0.8548], ["C", "1a", 0.5245, 0.699, 0.9917], ["C", "1a", 0.5319, -0.0136, 0.743], ["C", "1a", 0.5559, 0.9338, 0.6034], ["C", "1a", 0.6011, 0.6206, 0.9251], ["C", "1a", 0.6006, 0.8779, 0.0637], ["C", "1a", 0.6649, 0.1311, 0.8726], ["C", "1a", 0.7159, 0.0269, 0.6028], ["C", "1a", 0.7563, 0.9763, 0.0651], ["C", "1a", 0.7606, 0.7165, 0.9254], ["C", "1a", 0.7739, 0.7456, 0.5132], ["C", "1a", 0.7853, -0.0026, 0.4806], ["C", "1a", 0.7807, 0.5977, 0.4619], ["C", "1a", 0.7965, 0.8384, 0.4328], ["C", "1a", 0.8199, 0.2177, 0.8673], ["C", "1a", 0.8113, 0.5424, 0.3308], ["C", "1a", 0.8287, 0.7834, 0.3022], ["C", "1a", 0.8387, 0.8996, 0.9966], ["C", "1a", 0.8424, 0.1617, 0.7312], ["C", "1a", 0.8358, 0.6362, 0.2512], ["C", "1a", 0.8467, 0.6413, 0.8635], ["C", "1a", 0.9578, 0.1658, 0.5584], ["H", "1a", 0.0589, 0.1563, 0.5303], ["H", "1a", 0.0599, 0.1388, 0.0542], ["H", "1a", 0.0718, 0.685, 0.8289], ["H", "1a", 0.1222, 0.6841, 0.6239], ["H", "1a", 0.2054, 1.0032, 0.9456], ["H", "1a", 0.1649, 0.596, 0.3847], ["H", "1a", 0.2299, 0.3217, 0.8684], ["H", "1a", 0.2208, -0.0534, 0.3919], ["H", "1a", 0.2316, 0.1147, 0.2542], ["H", "1a", 0.3351, 0.0931, 0.6661], ["H", "1a", 0.356, 0.9303, 0.8539], ["H", "1a", 0.3517, 0.4281, 0.3938], ["H", "1a", 0.4402, 0.7528, 0.3692], ["H", "1a", 0.4637, 0.5743, 0.6681], ["H", "1a", 0.5393, 0.3636, 0.8856], ["H", "1a", 0.6426, 0.1718, 0.9761], ["H", "1a", 0.7174, -0.0079, 0.3817], ["H", "1a", 0.7492, 0.7869, 0.6154], ["H", "1a", 0.7618, 0.5257, 0.5245], ["H", "1a", 0.7876, 0.5026, 0.8103], ["H", "1a", 0.82, 0.115, 0.1226], ["H", "1a", 0.8166, 0.4272, 0.2917], ["H", "1a", 0.8482, 0.8566, 0.2403], ["H", "1a", 0.8605, 0.595, 0.1491], ["O", "1a", 0.4158, 0.2783, 0.0496], ["O", "1a", 0.3691, 0.5844, 0.98], ["O", "1a", 0.416, 0.5024, 0.191], ["O", "1a", 0.9234, 0.4003, 0.5919], ["O", "1a", 0.9581, 0.2765, 0.3889], ["O", "1a", 0.9921, 0.233, 0.7121], ["N", "1a", 0.4031, 0.4028, 0.0724], ["N", "1a", 0.9472, 0.295, 0.5103], ["Br", "1a", 0.4922, -0.0201, 0.1599], ["Br", "1a", 1.0044, 0.4054, 0.0373]], "relaxed_in": "r²SCAN+rVV10", "starting_structure": "a measured one from the Crystallography Open Database"}, "ground_state": {"method": "r²SCAN+rVV10", "program": "our DFT code", "energy_above_hull_meV_per_atom": 352, "magnetic_order": "none"}, "notes_on_the_results": {"notes": ["The remaining notes are on the crystal's structure and ground state.", "The crystal's relaxation moved far from the starting structure.", "Its volume ends 7% smaller than in the measured structure from which it began. The calculation leaves out thermal and zero-point expansion."]}, "run_times": {"this_property": ["Our DFT code, r²SCAN+rVV10 single point with density of states (70 atoms, 36 k-points, 7×7×7 k-mesh for the density of states): 8.5 min on 16 vCPUs (AMD EPYC)."]}}